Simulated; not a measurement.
{"formula": "Sc2AlMoO6", "space_group": "R3", "property": "lattice thermal conductivity", "of": {"temperature_K": 600}, "method": {"name": "the phonons' Boltzmann equation with three-phonon, four-phonon and isotope scattering but none by spins, and wave-like tunnelling between branches, on forces from r²SCAN+U", "program": "Our DFT code, phono3py 4.13 and FourPhonon 1.3, with our own scripts for the force constants", "known_error": "In our test of r²SCAN near 300 K on 44 crystals that are bonded in three dimensions, it lay typically 13% above single crystals' measured values and 50% above polycrystals', and one in ten was off by a factor of 2. None of those was a metal or a magnet, or held hydrogen."}, "notes": ["The crystal is taken as perfectly ordered, and any mixing of its elements on one kind of site, as in a solid solution, would usually lower the conductivity, and greatly if their masses differ widely.", "The conductivity is a mean over directions, for the perfect lattice as it is at 0 K, whether or not that survives to this temperature.", "The force constants were fitted to the forces in 70 randomly displaced supercells, with Born charges found by perturbation theory in our DFT code with PBEsol+U, on the crystal as relaxed in that, with a U of 4.38 eV on Mo.", "The strongest bonds set the cubic forces' share, which says little of a loosely held atom.", "The carriers' medians are weighted by the heat that each mode carries, and that of the free path needn't be the product of the other two. These medians follow whichever modes still carry the heat, so more scattering can raise them.", "Branches are counted from the lowest at each wavevector.", "The phonons' mesh has 1,089 wavevectors, and a listed mode's share of the heat is that of all its equivalent wavevectors together. The modes nearest Γ also stand for the longer waves that the mesh misses, so their shares, and those of the lowest frequencies, depend on the mesh.", "Tunnelling between branches is in the conductivity, and is left out of the shares of the heat and of the medians.", "An element's sites are numbered in the order in which the structure lists them.", "The heat capacity and the diffusivity too are the vibrations' alone.", "Wavevectors q are in the reciprocal axes of the conventional cell.", "The remaining notes are on the crystal's structure and ground state.", "In r²SCAN+U, our DFT code puts Mo₂O₃, of which our lists have no measured sample, 0.2 eV per Mo below a mixture of Mo and MoO₂, with the metal at its fitted energy. VASP, whose U acts on other orbitals, puts it 0.1 eV above. So the energy of a reaction in which trivalent Mo changes its valence is unsure by a few tenths of an eV per Mo, which can bear on the energy above the hull.", "The gap in r²SCAN+U may be too narrow, but a U on Mo or W can also open a gap in a crystal that is really a metal.", "r²SCAN+U can choose the wrong magnetic order, or give one to a crystal that really has none."], "structure": {"cell": {"a": 5.21, "c": 13.876}, "sites": [["Sc", "3a", 0, 0, 0], ["Sc", "3a", 0, 0, 0.5], ["Al", "3a", 0, 0, 0.2084], ["Mo", "3a", 0, 0, 0.7087], ["O", "9b", 0.0342, 0.3341, 0.2748], ["O", "9b", 0.0517, 0.6756, 0.782]], "relaxed_in": "r²SCAN+U (U = 2.7 eV on Mo)", "starting_structure": "a calculated one from the Alexandria database"}, "values": {"conductivity_W_per_m_K": 5.9, "conductivity_by_axis_W_per_m_K": {"a": 5.9, "b": 5.9, "c": 5.9}, "isotopically_pure_conductivity_W_per_m_K": 5.9, "conductivity_in_100_nm_grains_W_per_m_K": 4.4, "frequency_below_which_heat_is_carried_in_100_nm_grains_cm-1": {"50%": 108, "90%": 249}, "percent_of_heat_by_the_lowest_three_branches_in_100_nm_grains": 81, "lattice_thermal_diffusivity_mm2_per_s": 1.7, "isochoric_heat_capacity_MJ_per_m3_K": 3.51, "heat_carriers": {"median_free_path_nm": 24, "median_speed_km_per_s": 4.2, "median_lifetime_ps": 5.1, "percent_of_heat_capacity_that_carries_half_the_heat": 0.62}, "frequency_below_which_heat_is_carried_cm-1": {"50%": 85, "90%": 220}, "percent_of_heat_by_frequency_cm-1": {"0 to 50": 18, "50 to 100": 40, "100 to 150": 24, "150 to 200": 6, "200 to 250": 4, "250 to 300": 3, "over 300": 4}, "percent_of_heat_by_branch": {"1": 27, "2": 29, "3": 30, "4": 2, "5": 2, "6": 2, "7 to 30": 9}, "modes_that_carry_the_most_heat": [{"branch": 3, "at": "q = (1/11, 0, 0)", "equivalent_wavevectors": 6, "frequency_cm-1": 57, "speed_km_per_s": 8.4, "lifetime_ps": 18, "percent_of_heat": 8.2}, {"branch": 2, "at": "q = (1/11, 0, 0)", "equivalent_wavevectors": 6, "frequency_cm-1": 34, "speed_km_per_s": 4.9, "lifetime_ps": 25, "percent_of_heat": 3.8}, {"branch": 3, "at": "q = (0, 0, 1/3)", "equivalent_wavevectors": 2, "frequency_cm-1": 61, "speed_km_per_s": 7.4, "lifetime_ps": 20, "percent_of_heat": 3.3}, {"branch": 2, "at": "q = (0, 1/11, 1/3)", "equivalent_wavevectors": 6, "frequency_cm-1": 48, "speed_km_per_s": 4.8, "lifetime_ps": 21, "percent_of_heat": 3.2}, {"branch": 3, "at": "q = (1/11, 0, 1/3)", "equivalent_wavevectors": 6, "frequency_cm-1": 85, "speed_km_per_s": 7.9, "lifetime_ps": 6.8, "percent_of_heat": 2.8}, {"branch": 1, "at": "q = (0, 1/11, 1/3)", "equivalent_wavevectors": 6, "frequency_cm-1": 42, "speed_km_per_s": 4.1, "lifetime_ps": 21, "percent_of_heat": 2.3}, {"branch": 1, "at": "q = (1/11, 0, 0)", "equivalent_wavevectors": 6, "frequency_cm-1": 26, "speed_km_per_s": 3.9, "lifetime_ps": 23, "percent_of_heat": 2.2}, {"branch": 3, "at": "q = (0, 1/11, 1/3)", "equivalent_wavevectors": 6, "frequency_cm-1": 85, "speed_km_per_s": 7.8, "lifetime_ps": 5.1, "percent_of_heat": 2.0}], "heat_capacity_weighted_anharmonic_linewidth_percent_of_frequency": 2.9, "cubic_forces_at_classical_thermal_displacements_percent_of_harmonic": 19, "four_phonon_percent_of_heat_carrying_phonons_scattering": 5, "tunnelling_percent_of_conductivity": 10}, "ground_state": {"method": "r²SCAN+U", "program": "our DFT code", "energy_above_hull_meV_per_atom": 58, "magnetic_order": "antiferromagnetic"}, "notes_on_the_results": {"notes": ["The forces are those of the antiferromagnetic state that was calculated, at 0 K. Its spins then have less symmetry than the crystal, so the fit averages the force constants over their domains, and misses the harmonic forces by 0.6%. Heat that the spins carry is left out, and so is their scattering of phonons. That scattering would lower the lattice's part, above all where the spins are disordered. In our test at 300 K, MnF₂, MnO and MnTe, and NiO and Fe₂O₃ with a U, came out at 0.7 to 1.4 times their measured conductivities, but Cr₂O₃ at 3.4 times.", "The conductivity would be 5% higher without four-phonon scattering, and unchanged in the relaxation-time approximation.", "Our own correction for the longest sound waves, which phono3py's mesh samples poorly, gives 13% of the conductivity.", "The grains' walls are taken to scatter every phonon. The conductivity in grains includes 0.58 W/(m K) of tunnelling, which was calculated again with the walls' scattering added to the modes' widths.", "Tunnelling isn't calculated again for the mean values without four-phonon scattering and with one isotope of each element, but is held at 0.58 W/(m K).", "By the fitted force constants, the lowest optical mode at Γ is 212 cm⁻¹, moving the atoms mostly along c, with 54% of its kinetic energy on Sc (48% on Sc1) and 34% on Mo; and the lowest mode of the waves that double the cell, at q = (1/2, 0, 1/2), is 132 cm⁻¹, with 53% of its kinetic energy on Mo, 25% on Sc (20% on Sc2) and 21% on O (11% on O1). A mode can be low because its atoms are heavy, so these shares needn't show which atom is held most loosely.", "A separate calculation of its harmonic spectrum, by frozen waves, found no imaginary mode at its own wavevectors."]}, "run_times": {"this_property": ["Drawing of randomly displaced supercells: 2 s on 4 vCPUs (AMD EPYC).", "Our DFT code, r²SCAN+U single point, 74 runs (spin-polarised): from 11 s (80 atoms, 4 k-points) to 97 s (100 atoms, 2×2×2 k-mesh) on 16 vCPUs, summing to 40 min.", "Our DFT code, PBEsol+U single point (20 atoms, 48 k-points, spin-polarised): 31 s on 4 vCPUs (Intel Xeon).", "Our DFT code, PBEsol+U single point (20 atoms, 192 k-points, spin-polarised): 36 s on 16 vCPUs (Intel Xeon).", "Our DFT code, PBEsol+U relaxation (20 atoms, 48 k-points, spin-polarised, 6 steps): 17 s on 16 vCPUs (AMD EPYC).", "Our DFT code, PBEsol+U single point with band energies, 2 runs (20 atoms, 192 k-points, spin-polarised): 41 s (bands at 61 k-points) and 55 s (bands at 154 k-points) on 16 vCPUs (Intel Xeon).", "Our DFT code, PBEsol+U DFPT permittivity and Born charges with their ground state (20 atoms, 48 k-points, further k-points of its own for the field's response, spin-polarised): 20 s on 16 vCPUs (AMD EPYC).", "phono3py and FourPhonon, phonon Boltzmann transport with three-phonon scattering and randomly sampled four-phonon processes, after a fit of force constants to given forces (10 atoms, 1,089 three-phonon q-points): 4.1 min on 16 vCPUs (Intel Xeon).", "Together these used 12 vCPU-hours."]}}